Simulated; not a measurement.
{"formula": "HfZrPt6", "space_group": "P4/mmm", "property": "optical response and colour of a metal", "method": {"name": "r²SCAN", "program": "dft", "known_error": "In our tests on 21 metals, its reflectance near 633 nm missed the measured one by 4 percentage points in the median, but by 19 to 28 in copper, TiN and AuAl₂, and in an earlier test by 38 in VN."}, "notes": ["The spectrum is that of independent particles, without local fields or spin–orbit coupling. The free electrons' damping isn't calculated, but taken as 0.1 eV. The transitions between bands are smeared by 0.1 eV, and their lifetimes, which would smooth peaks and dips, are left out.", "A reflectance is a flat surface's at normal incidence, and the colour is that of its mirror reflection in daylight. They and ε are means over polarisations. The film is free-standing and has that mean ε, and the sunlight is AM1.5G. The sphere is far smaller than the wavelength, and a value for a range is a mean over photon energy. The dip is the lowest clear local minimum from 390 to 750 nm, and its place is only rough.", "The lowest plasmon is taken as the first energy at which ε₁ rises through zero with an ε₂ under 2, or under 5 if that zero is sharp. The strongest peak of energy loss can lie far higher. Over 8 eV ε₁ often grazes zero, so the plasmon can be many eV wide, and another zero could have counted. Its energy hasn't been tested against measurement."], "values": {"unscreened_plasma_energy_of_free_electrons_eV": 2.22, "polarisation_of_plasmon_and_onset": "none, as they are those of the mean ε", "lowest_plasmon_eV": 13.0, "interband_onset_eV": null, "reflectance_percent": {"450 nm": 59, "550 nm": 54, "633 nm": 61, "650 nm": 62}, "permittivity_at_633_nm": {"ε1": 12, "ε2": 40}, "dip_in_reflectance": {"wavelength_nm": 540, "reflectance_percent": 54}, "interband_ε2": {"0.5 eV": 1.5, "0.75 eV": 2.5, "1 eV": 6.8, "1.25 eV": 16, "1.5 eV": 27, "2 eV": 36, "3 eV": 31, "5 eV": 10}, "colour_CIELAB": {"L*": 79, "a*": 5, "b*": -3, "C*": 6}, "sunlight_absorbed_by_an_opaque_piece_percent": 44, "daylight_through_a_10_nm_film_percent": 14, "width_of_hyperbolic_range_eV": 0.0, "absorption_of_a_small_sphere_in_water_um2_per_um3": {"400 to 700 nm": 6.6, "700 to 1350 nm": 1.3}, "mean_interband_ε2_from_800_to_2500_nm": 10}, "structure": {"cell": {"a": 4.015, "c": 8.027}, "sites": [["Hf", "1a", 0, 0, 0], ["Zr", "1b", 0, 0, 0.5], ["Pt", "1c", 0.5, 0.5, 0], ["Pt", "1d", 0.5, 0.5, 0.5], ["Pt", "4i", 0, 0.5, 0.249]], "relaxed_in": "r²SCAN", "starting_structure": "a calculated one from the Alexandria database"}, "ground_state": {"method": "r²SCAN", "program": "dft", "energy_above_hull_meV_per_atom": 10, "magnetic_order": "none"}, "notes_on_the_results": {"notes": ["The mean ε₁ first rises through zero at 0.37 eV, but with an ε₂ of 11 that is too damped to count as a plasmon. The lowest zero that is sharp, or has little loss, is the plasmon at 13.00 eV.", "Up to 8 eV, the mean ε₂ of the transitions between bands has local peaks of 45 at 1.8 eV and 37 at 2.8 eV. It is already over 1 at 0.3 eV, the lowest energy that is looked at, so no onset is given. A clear window, in which it stays under 1 just above the plasmon, is looked for only where the plasmon lies under 5 eV.", "The absorption of a small sphere of it in water has no strong, clear peak between 0.5 and 5 eV, but rises to 46 μm² per μm³ by 5 eV. The sphere's plasmon needs ε₁ near −3.5 and a small ε₂.", "From 3.06 eV to 3.21 eV, ε₁ is negative for one polarisation and positive for another, and that is the widest of several such stretches. But to count as hyperbolic it has to be larger in size than ε₂ in both, and no such range is 0.05 eV wide. Within that stretch it comes nearest at 3.16 eV, where ε is 1.3 + 29i across c and −3.3 + 29i along c."]}, "run_times": {"this_property": ["r²SCAN single point with independent-particle optics (8 atoms, 486 k-points, 155 bands, k·p interpolation between the k-points): 1.9 min on 4 vCPUs (AMD EPYC)."]}}